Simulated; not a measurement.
{"formula": "RuPdGa2", "space_group": "P4/mmm", "property": "relaxed structure and formation energy", "method": {"name": "r²SCAN", "program": "dft", "known_error": "On alloys and other crystals with few anions or none in our tests, it missed measured formation enthalpies by 0.05 eV per atom and volumes by 1.5% on average. Its competing phases and elements may have used any of our builds. Put on one zero, their energies agreed within 0.13 meV per atom in nine of ten, but about one magnetic run in fifty ended in another state."}, "notes": ["A learned potential took the relaxation's first steps, and DFT finished it. No distortion of lower symmetry was looked for, except any that an order of spins or orbitals brings, so the crystal may be unstable against one.", "The hull is built from a list of measured and predicted phases of these elements, in the same method. Most of those were relaxed by a learned potential and then loosely by DFT, which in a few left the potential's cell as it was.", "In our tests the cohesive energies of 22 transition metals missed by 0.4 eV per atom on average, and a compound carries its elements' errors in proportion.", "The states at the Fermi level are averaged over about 0.1 eV.", "The formation energy is relative to hcp Ru, fcc Pd (ferromagnetic in r²SCAN, unlike the real metal; the moments lower that metal by about 10 meV per Pd atom) and α-Ga."], "values": {"formation_energy_eV_per_atom": -0.507, "energy_above_hull_meV_per_atom": 27, "cohesive_energy_eV_per_atom": 4.53, "band_gap_eV": 0.0, "states_at_fermi_level_per_eV_per_atom": 0.33, "unenhanced_sommerfeld_coefficient_mJ_per_K2_per_mol_of_atoms": 0.78, "density_g_per_cm3": 10.39, "volume_Å3_per_atom": 13.86, "magnetic_order": "none", "dimensions_of_bonding": 3, "is_polar": false, "nearest_neighbours_Å": {"Pd–Ga": 2.62, "Ru–Ga": 2.62}, "neighbours": {"Ru": "8 Ga at 2.62 Å, 4 Pd at 3.00 Å and 2 Ru at 3.08 Å", "Pd": "8 Ga at 2.62 Å, 4 Ru at 3.00 Å and 2 Pd at 3.08 Å", "Ga": "4 Ru at 2.62 Å, 4 Pd at 2.62 Å and 6 Ga (4 at 3.00 and 2 at 3.08 Å)"}, "lowest_mixture_of_other_formulas": [{"formula": "Ru2PdGa3", "space_group": "Cmmm", "share_of_atoms": 0.75, "formation_energy_eV_per_atom": -0.494, "structure_is_by_analogy": true}, {"formula": "PdGa", "space_group": "P2_13", "share_of_atoms": 0.25, "formation_energy_eV_per_atom": -0.656, "structure_is_from": "the Materials Project"}], "energy_above_that_mixture_meV_per_atom": 27}, "structure": {"cell": {"a": 4.243, "c": 3.081}, "sites": [["Ru", "1a", 0, 0, 0], ["Pd", "1c", 0.5, 0.5, 0], ["Ga", "2e", 0, 0.5, 0.5]], "relaxed_in": "r²SCAN", "before_relaxation": {"source": "a calculated one from the Alexandria database", "space_group": "P4/mmm", "cell": {"a": 4.29, "c": 3.112}, "sites": [["Ru", "1a", 0, 0, 0], ["Pd", "1c", 0.5, 0.5, 0], ["Ga", "2e", 0, 0.5, 0.5]]}}, "notes_on_the_results": {"notes": ["Another structure of this formula, one from Alexandria in space group P4/mmm too but with its atoms arranged differently, lies 6 meV per atom below the crystal. That structure has a formation energy of −0.513 eV per atom and 13.9 Å³ per atom, and is listed with 4 atoms in its primitive cell. On its own mesh of k-points, that structure's gap is zero in r²SCAN.", "No lower state came from starting with parallel spins."]}, "run_times": {"relaxation_and_ground_state": ["The learned potential PET-MAD, first guess at the structure, which DFT may not use (4 atoms): 15 s on 4 vCPUs (AMD EPYC).", "r²SCAN single point, 4 runs (4 atoms): from 6 s (588 k-points, light settings) to 9 s (160 k-points, spin-polarised) on 4 vCPUs (AMD EPYC), summing to 31 s.", "r²SCAN relaxation (4 atoms, 686 k-points, 5 steps): 9 s on 4 vCPUs (AMD EPYC).", "r²SCAN relaxation (4 atoms, 3,630 k-points, 5 steps): 12 s on 16 vCPUs (AMD EPYC).", "r²SCAN single point with band energies (4 atoms, 784 k-points, bands at 354 k-points): 11 s on 4 vCPUs (AMD EPYC).", "Together these used 7.6 vCPU-minutes."]}}